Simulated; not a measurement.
{"formula": "Sc2RhB6", "space_group": "Pbam", "property": "vacancy", "of": {"defect": "Sc vacancy", "site": ["Sc", "4g", 0.0558, 0.1261, 0], "charge": 0}, "method": {"name": "r²SCAN supercell, relaxed in a fixed cell", "program": "dft", "known_error": "In 25 pure metals the vacancy's energy was 0.3 eV from the measured one on average and up to 1.1 eV off; no alloy or metallic compound was checked, and of magnetic compounds only two oxides, whose O vacancies were 0.3 and 0.9 eV too high."}, "notes": ["It is in a supercell of 108 atoms that repeats every 9.5 Å.", "In the compound the chemical potential of Sc is at most its element's, and wherever it is lower, the vacancy costs less by as much.", "An element's sites are numbered in the order in which the structure lists them."], "structure": {"cell": {"a": 8.9, "b": 11.182, "c": 3.452}, "sites": [["Sc", "4g", 0.0558, 0.1261, 0], ["Sc", "4g", 0.1814, 0.4144, 0], ["Rh", "4g", 0.1406, 0.6803, 0], ["B", "4h", 0.0201, 0.287, 0.5], ["B", "4h", 0.0541, 0.5637, 0.5], ["B", "4h", 0.1034, 0.972, 0.5], ["B", "4h", 0.1314, 0.8187, 0.5], ["B", "4h", 0.204, 0.2377, 0.5], ["B", "4h", 0.2478, 0.0782, 0.5]], "relaxed_in": "r²SCAN", "starting_structure": "a calculated one from the Materials Project"}, "values": {"formation_energy_with_its_atom_put_in_its_element_eV": 4.05, "the_same_with_no_atom_moved_eV": 4.26, "element_as": "hcp Sc (space group P6_3/mmc, ferromagnetic in r²SCAN, unlike the real metal; the moments lower that metal by about 40 meV per Sc atom)", "change_of_net_moment_muB": 0.0}, "ground_state": {"method": "r²SCAN", "program": "dft", "energy_above_hull_meV_per_atom": 0, "magnetic_order": "none"}, "notes_on_the_results": {"notes": ["Of the sites that DFT relaxed, the cheapest is Sc1.", "Relaxing moves the nearest atoms: 12 B by 0.02 Å inwards on average; 2 Rh by 0.02 Å inwards.", "A learned potential (PET-OMat) gave DFT its first guesses, and found no other low minimum by pushing the atoms around this vacancy. Also relaxed: Sc2, 0.26 eV higher (its largest move is Sc's 0.07 Å). That comparison is only on the relaxation's coarser k-points."]}, "run_times": {"this_property": ["The learned potential PET-OMat, relaxations of a supercell with a vacancy (107 atoms, 2 defect positions): 42 s on 16 vCPUs (Intel Xeon).", "r²SCAN relaxation in a fixed cell, 3 runs (16 k-points): from 52 s (107 atoms, 6 steps) to 97 s (108 atoms, 5 steps) on 16 vCPUs (AMD EPYC), summing to 3.6 min.", "r²SCAN single point, 8 runs: from 23 s (107 atoms, 16 k-points) to 20 min (107 atoms, 144 k-points) on 16 vCPUs, summing to 30 min.", "r²SCAN single point (36 atoms, 48 k-points): 26 s on 4 vCPUs (Intel Xeon).", "Together these used 9.2 vCPU-hours.", "Its runs, timed or not, include those on the perfect crystal, but not any shared ones behind its element's energy."]}}